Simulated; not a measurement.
{"stack_from_the_bottom_up": "Cu(111) | about 10 Å of melt-quenched W5Si3 | Cu(111)", "subject": "The electrical resistance and the adhesion of a thin melt-quenched film between two conductors, as at the floor of a via in a chip's wiring.", "series": ["Conductors on both sides of about 10 Å of melt-quenched W5Si3 (what changes is the conductor)", "Liners between two crystals of Cu(111) (what changes is the liner, which is one sheet, a film of about 1 nm, or a few such films)"], "method": {"structure": "Plane-wave PAW r²SCAN in our DFT code, at 0 K, with a smooth cutoff centred on 450 eV and no spin–orbit coupling. The slab has 196 atoms and 78 Å², with vacuum beyond it and a dipole correction. Its crystals share one plane lattice, at which each bulk was relaxed along the normal. Each lead's outer planes keep that bulk's spacing, and the upper ones move as one block. The rest was relaxed with 10 k-points in the plane and 0.2 eV of Gaussian smearing, without spin.", "search": "The film's atoms were placed at random and heated to 4250 K between frozen leads, at a chosen density, on the learned potential PET-MAD-XS. It was cooled at once or within up to 7 ps (with every mass set to 40 u), and then briefly warmed to 700 K with the leads and its thickness free. Of 45 such quenches, PET-MAD picked the lowest that kept both leads whole and were nowhere much ordered, or else the least ordered. r²SCAN relaxed 3, which can order one further, and its lowest is given. So they're small samples of a very fast quench, chosen against order, and neither the film's lowest form nor a deposited film.", "resistance": "Landauer transmission at zero bias between two semi-infinite perfect crystals, from plane-wave PAW DFT in our DFT code, in r²SCAN, PBEsol and LAK (the meta-GGA of Lebeda, Aschebrock and Kümmel), all on one structure. The junction's potential comes from a slab of 336 atoms, with about 15 Å or more of each crystal, k-points that span 38 Å or more, a Gaussian smearing of 0.1 eV and no search for lower electronic states. Each crystal's potential comes from a bulk run of its own. The plane waves fade out smoothly around 450 eV in r²SCAN, 360 eV in PBEsol and 570 eV in LAK. The conductance per area, G, is averaged over the electrons' energies at 300 K, with the atoms at rest, and is summed over 74 inequivalent k-points in r²SCAN, on a fixed mesh of 12×12. With G₁ and G₂ the perfect crystals' ballistic conductances, the specific resistance is 1/G − (1/G₁ + 1/G₂)/2, a formula that takes the arriving electrons' directions to be randomised. 1 fΩ m² is 10⁻¹⁵ Ω m².", "adhesion": "The stack is parted at the weakest rigid cut that was found, which may run through the film, along one of its faces or just inside a lead. The rigid work of separation leaves each half's atoms as they were. The potentials ranked 78 partings, and r²SCAN their best 3. The relaxed work is the same cut's, and is lowered by any energy that the quenched film frees by rearranging, so that cut or another may relax to much less. The whole film is also parted rigidly from each lead, which strips off any of its light atoms that have bonded to that lead, and can leave one with no neighbour. Each half keeps the stack's plane lattice, and for the relaxed work was shaken and relaxed by r²SCAN, with no search for reconstructions. The energies are single points with 22 k-points and 0.15 eV of smearing, extrapolated to none, each with a search for lower electronic states, which tries other magnetic orders in r²SCAN only. PBEsol and RPBE use r²SCAN's structures, scaled evenly to their own mean volume of the two leads."}, "checks_and_errors": {"resistance": "This method missed its lab check. On sharp joins of 27 pairs of elemental metals, the main method differed from the resistances measured in cold, mostly sputtered multilayers by a factor of 1.8 on average, with 16 too high, and several off by over threefold. A magnet counted by a quarter of the sum of its two spins' resistances. Without the 4 pairs that mix most in those samples the mean factor was 1.6. Where two pairs' measurements differ by over 75%, it ordered them rightly 83% of the time. Through a layer of h-BN it was many orders of magnitude under the one measurement, whose transferred sheet may not have been in clean contact. We found no usable measurement for a conducting liner, a residue or a compound's join. As a second code, SIESTA with TBtrans repeated 88 of our smaller junctions in PBEsol, on the same structures and by the same formula. Of those, 53 had a liner or residue, and 81 were drawn at random. It gave no result on 2 more. It hadn't finished 2 more. Our DFT code's whole resistance differed from SIESTA's by a median 1.9%, and by at most 17%.", "adhesion": "Works of adhesion missed our lab check, on 12 similar pairs, nearly all with Cu. Clean cells at 0 K differed from the measurements, most of which were made hot, by 99% of their size on average (10 too high).", "our_tests_of_these_stacks": "In 12 stacks without a quenched film, longer leads with refined k-points moved the resistance by under 4%, but by 9% through graphene, and in eight denser k-points moved the work by under 1%. The other samples show how much the arrangement matters. No wider repeat or slower quench was tried.", "limits": "Each sample is one small periodic patch, whose atoms are at rest. Semilocal functionals can make an oxide or a nitride conduct too well."}, "layers_in_r²SCAN": {"lower Cu": {"crystal": "fcc", "surface_cells": 14, "principal_strains_in_the_plane_percent": [0.0, 0.0], "strain_along_the_normal_percent": 0.0}, "W5Si3": {"atoms": {"W": 35, "Si": 21}, "atoms_per_nm2": 72.3, "range_of_their_heights_A": 9.95}, "upper Cu": {"crystal": "fcc", "surface_cells": 14, "principal_strains_in_the_plane_percent": [0.0, 0.0], "strain_along_the_normal_percent": 0.0, "least_angle_between_its_closest_rows_and_those_of_the_crystal_below_deg": 0, "orientation": "the lower lead's, turned by 180° about the normal"}}, "resistance": {"by_method": {"r²SCAN": {"specific_resistance_fOhm_m2": 2.49, "conductance_per_fOhm_m2": 0.2954, "perfect_crystal's_ballistic_conductance_per_fOhm_m2": 1.12, "percent_of_channels_reflected": 73.5, "change_in_the_resistance_on_every_other_k_point_percent": 0.7}, "PBEsol": {"specific_resistance_fOhm_m2": 2.44, "conductance_per_fOhm_m2": 0.2996, "perfect_crystal's_ballistic_conductance_per_fOhm_m2": 1.11, "percent_of_channels_reflected": 73.1, "change_in_the_resistance_on_every_other_k_point_percent": 0.8}, "LAK": {"specific_resistance_fOhm_m2": 2.54, "conductance_per_fOhm_m2": 0.2909, "perfect_crystal's_ballistic_conductance_per_fOhm_m2": 1.12, "percent_of_channels_reflected": 73.9, "change_in_the_resistance_on_every_other_k_point_percent": 0.6}}, "range_across_methods_as_percent_of_their_mean": 4.1, "what_it_adds_to_a_via_of_10_by_10_nm_in_r²SCAN_ohm": 24.9}, "adhesion": {"the weakest cut": {"rigid_work_of_separation_J_m2": {"r²SCAN": 2.95, "PBEsol": 3.19, "RPBE": 2.32}, "relaxed_work_of_separation_J_m2": {"r²SCAN": 2.53, "PBEsol": 2.8, "RPBE": 1.94}, "where": "The cut parts the whole film cleanly from the lower lead.", "work_functions_of_the_relaxed_faces_in_r²SCAN_eV": {"lower half": 4.85, "upper half": 4.65}}, "lower Cu | W5Si3": {"rigid_work_of_parting_the_whole_film_from_that_lead_J_m2": {"r²SCAN": 2.95, "PBEsol": 3.19, "RPBE": 2.32}}, "W5Si3 | upper Cu": {"rigid_work_of_parting_the_whole_film_from_that_lead_J_m2": {"r²SCAN": 3.42, "PBEsol": 3.65, "RPBE": 2.73}}}, "other_samples": [{"r²SCAN_energy_over_the_given_form_J_m2": 0.231, "r²SCAN_specific_resistance_fOhm_m2": 2.42, "r²SCAN_rigid_work_of_separation_J_m2": 3.12, "r²SCAN_relaxed_work_of_separation_J_m2": 3.02, "notes": ["The film is disordered, apart from any layering.", "The cut leaves the film whole, and tears 28 Cu from the lower lead (whose planes have 14).", "As the halves relaxed, none of the film's 56 atoms moved by over 0.5 Å, and the furthest went 0.2 Å."]}, {"upper_lead's_orientation": "turned by 180° about the normal from the given form's", "r²SCAN_energy_over_the_given_form_J_m2": 0.286, "r²SCAN_specific_resistance_fOhm_m2": 2.75, "r²SCAN_rigid_work_of_separation_J_m2": 3.07, "r²SCAN_relaxed_work_of_separation_J_m2": 2.59, "notes": ["The film is disordered, apart from any layering.", "The cut parts the whole film cleanly from the lower lead.", "As the halves relaxed, 5 of the film's 56 atoms moved by over 0.5 Å, and the furthest went 0.8 Å."]}], "bonds_and_charges_in_r²SCAN": {"W5Si3": {"its_atoms": {"W": {"atoms": 35, "mean_bader_charge_e": 0.21}, "Si": {"atoms": 21, "mean_bader_charge_e": -0.25}}, "their_neighbours": {"Si-Si": {"shortest_A": 2.44, "within_2.66_A": {"for_each_atom": 0.9, "mean_A": 2.51}}, "Si-Cu": {"shortest_A": 2.25, "within_2.92_A": {"for_each_atom": 1.6, "mean_A": 2.46}}, "Si-W": {"shortest_A": 2.41, "within_3.07_A": {"for_each_atom": 5.8, "mean_A": 2.64}}, "W-Si": {"shortest_A": 2.41, "within_3.07_A": {"for_each_atom": 3.5, "mean_A": 2.64}}, "W-Cu": {"shortest_A": 2.54, "within_3.32_A": {"for_each_atom": 1.1, "mean_A": 2.88}}, "W-W": {"shortest_A": 2.57, "within_3.48_A": {"for_each_atom": 8.1, "mean_A": 2.93}}}, "the_leads'_atoms_that_it_touches_beyond_that_range": {"Cu": {"atoms": 28, "mean_bader_charge_e": -0.06}}}, "the leads' deeper relaxed planes": {"lower Cu": {"Cu": {"atoms": 28, "mean_bader_charge_e": 0.0}}, "upper Cu": {"Cu": {"atoms": 28, "mean_bader_charge_e": 0.0}}}, "net_bader_charge_e_per_nm2": {"lower Cu": -1.1, "W5Si3": 2.5, "upper Cu": -1.3}}, "notes": ["The film is disordered, apart from any layering: in its most ordered slice of 16 heavy atoms, the strongest Bragg peak off the normal has 0.79 of a lattice's amplitude, against 0.71 for random places.", "As the halves relaxed, 4 of the film's 56 atoms moved by over 0.5 Å, and the furthest went 0.7 Å.", "r²SCAN found moments of up to 0.4 μB in the rigid upper half, counting the slab's far faces.", "RPBE found moments of up to 0.2 μB in the rigid upper half, counting the slab's far faces."], "structure": {"about": "The relaxed slab. Its first 28 atoms and its next 28 are perfect crystal, which the lower and the upper lead continue.", "cell_A": [[8.7585, 0.0, 0.0], [2.1896, 8.8493, 0.0], [0.0, 0.0, 43.0]], "atoms_A": [["Cu", 5.839, 5.057, 8.564], ["Cu", 5.839, 7.585, 8.564], ["Cu", 3.649, 1.264, 8.564], ["Cu", 3.649, 3.793, 8.564], ["Cu", 3.649, 6.321, 8.564], ["Cu", 1.46, 0.0, 8.564], ["Cu", 1.46, 2.528, 8.564], ["Cu", 1.46, 5.057, 8.564], ["Cu", 10.218, 7.585, 8.564], ["Cu", 8.029, 1.264, 8.564], ["Cu", 8.029, 3.793, 8.564], ["Cu", 8.029, 6.321, 8.564], ["Cu", 5.839, 0.0, 8.564], ["Cu", 5.839, 2.528, 8.564], ["Cu", 5.109, 6.321, 6.5], ["Cu", 2.92, 0.0, 6.5], ["Cu", 2.92, 2.528, 6.5], ["Cu", 2.92, 5.057, 6.5], ["Cu", 2.92, 7.585, 6.5], ["Cu", 0.73, 1.264, 6.5], ["Cu", 9.488, 3.793, 6.5], ["Cu", 9.488, 6.321, 6.5], ["Cu", 7.299, 0.0, 6.5], ["Cu", 7.299, 2.528, 6.5], ["Cu", 7.299, 5.057, 6.5], ["Cu", 7.299, 7.585, 6.5], ["Cu", 5.109, 1.264, 6.5], ["Cu", 5.109, 3.793, 6.5], ["Cu", 6.148, 5.179, 34.187], ["Cu", 6.148, 2.65, 34.187], ["Cu", 6.148, 0.122, 34.187], ["Cu", 8.338, 6.443, 34.187], ["Cu", 8.338, 3.914, 34.187], ["Cu", 8.338, 1.386, 34.187], ["Cu", 10.528, 7.707, 34.187], ["Cu", 1.769, 5.179, 34.187], ["Cu", 1.769, 2.65, 34.187], ["Cu", 1.769, 0.122, 34.187], ["Cu", 3.959, 6.443, 34.187], ["Cu", 3.959, 3.914, 34.187], ["Cu", 3.959, 1.386, 34.187], ["Cu", 6.148, 7.707, 34.187], ["Cu", 5.419, 6.443, 36.251], ["Cu", 5.419, 3.914, 36.251], ["Cu", 5.419, 1.386, 36.251], ["Cu", 7.608, 7.707, 36.251], ["Cu", 7.608, 5.179, 36.251], ["Cu", 7.608, 2.65, 36.251], ["Cu", 7.608, 0.122, 36.251], ["Cu", 9.798, 6.443, 36.251], ["Cu", 1.039, 3.914, 36.251], ["Cu", 1.039, 1.386, 36.251], ["Cu", 3.229, 7.707, 36.251], ["Cu", 3.229, 5.179, 36.251], ["Cu", 3.229, 2.65, 36.251], ["Cu", 3.229, 0.122, 36.251], ["Cu", 7.984, 1.336, 14.768], ["Cu", 8.063, 3.78, 14.578], ["Cu", 8.043, 6.398, 14.564], ["Cu", 5.786, 0.012, 14.671], ["Cu", 5.789, 2.584, 14.578], ["Cu", 5.832, 5.079, 14.682], ["Cu", 5.845, 7.526, 15.273], ["Cu", 3.666, 1.177, 14.923], ["Cu", 3.595, 3.772, 14.86], ["Cu", 3.639, 6.283, 14.84], ["Cu", 3.624, 8.805, 15.017], ["Cu", 1.477, 2.484, 14.866], ["Cu", 1.492, 5.057, 14.779], ["Cu", 10.161, 7.7, 14.806], ["Cu", 7.292, 2.514, 12.6], ["Cu", 7.29, 5.056, 12.604], ["Cu", 7.254, 7.605, 12.639], ["Cu", 5.074, 1.265, 12.646], ["Cu", 5.081, 3.836, 12.629], ["Cu", 5.098, 6.375, 12.754], ["Cu", 5.091, 8.839, 12.866], ["Cu", 2.935, 2.512, 12.772], ["Cu", 2.939, 5.065, 12.718], ["Cu", 2.908, 7.601, 12.772], ["Cu", 0.734, 1.251, 12.766], ["Cu", 9.538, 3.782, 12.665], ["Cu", 9.518, 6.325, 12.654], ["Cu", 7.285, 0.0, 12.669], ["Cu", 6.562, 3.791, 10.586], ["Cu", 6.55, 6.329, 10.61], ["Cu", 4.349, 0.008, 10.624], ["Cu", 4.372, 2.541, 10.617], ["Cu", 4.382, 5.093, 10.615], ["Cu", 4.374, 7.613, 10.673], ["Cu", 2.193, 1.273, 10.68], ["Cu", 2.213, 3.798, 10.635], ["Cu", 2.208, 6.336, 10.628], ["Cu", 0.006, 0.01, 10.643], ["Cu", 8.78, 2.526, 10.62], ["Cu", 8.771, 5.056, 10.607], ["Cu", 8.753, 7.585, 10.609], ["Cu", 6.558, 1.253, 10.594], ["Cu", 8.311, 1.341, 27.928], ["Cu", 10.549, 7.716, 28.052], ["Cu", 1.817, 5.156, 27.684], ["Cu", 1.74, 2.726, 28.077], ["Cu", 1.8, 0.146, 28.055], ["Cu", 3.952, 6.478, 28.247], ["Cu", 3.988, 3.872, 28.114], ["Cu", 3.902, 1.423, 27.85], ["Cu", 6.142, 7.785, 27.959], ["Cu", 6.124, 5.245, 28.068], ["Cu", 6.167, 2.573, 27.928], ["Cu", 6.15, 0.071, 27.368], ["Cu", 8.372, 6.363, 27.924], ["Cu", 8.278, 3.874, 27.908], ["Cu", 7.603, 2.649, 30.03], ["Cu", 7.563, 0.138, 30.016], ["Cu", 9.813, 6.421, 30.029], ["Cu", 1.015, 3.94, 30.048], ["Cu", 1.003, 1.394, 30.067], ["Cu", 3.203, 7.746, 30.151], ["Cu", 3.21, 5.147, 30.121], ["Cu", 3.219, 2.614, 30.083], ["Cu", 3.236, 0.115, 30.06], ["Cu", 5.445, 6.456, 30.147], ["Cu", 5.441, 3.887, 30.088], ["Cu", 5.403, 1.352, 29.953], ["Cu", 7.629, 7.695, 29.971], ["Cu", 7.617, 5.173, 30.06], ["Cu", 6.884, 3.922, 32.135], ["Cu", 6.863, 1.399, 32.098], ["Cu", 9.066, 7.715, 32.096], ["Cu", 9.075, 5.186, 32.127], ["Cu", 9.061, 2.659, 32.124], ["Cu", 0.283, 0.142, 32.148], ["Cu", 2.494, 6.443, 32.143], ["Cu", 2.491, 3.9, 32.139], ["Cu", 2.487, 1.376, 32.13], ["Cu", 4.688, 7.715, 32.158], ["Cu", 4.693, 5.173, 32.146], ["Cu", 4.687, 2.637, 32.124], ["Cu", 4.698, 0.12, 32.094], ["Cu", 6.901, 6.452, 32.137], ["W", 2.73, 2.372, 21.336], ["W", 6.521, 6.767, 22.059], ["W", 6.456, 4.65, 20.17], ["W", 9.7, 7.098, 25.726], ["Si", 3.732, 7.336, 17.005], ["Si", 8.693, 2.882, 16.708], ["Si", 7.524, 5.133, 16.346], ["W", 8.136, 8.702, 24.387], ["W", 4.278, 7.805, 23.007], ["Si", 5.501, 5.793, 24.142], ["Si", 3.993, 3.144, 23.514], ["Si", 7.37, 2.65, 18.797], ["W", 10.23, 7.239, 19.224], ["Si", 2.308, 6.637, 21.754], ["W", 3.575, 0.001, 17.782], ["Si", 4.024, 0.635, 22.899], ["W", 3.297, 0.144, 25.323], ["W", 6.555, 4.13, 25.756], ["W", 0.466, 0.348, 21.229], ["Si", 5.107, 1.892, 25.818], ["Si", 3.186, 2.361, 16.856], ["W", 6.162, 0.526, 19.271], ["W", 2.999, 4.893, 17.535], ["W", 8.71, 8.338, 21.664], ["W", 8.787, 5.628, 21.137], ["W", 7.976, 7.59, 17.077], ["Si", 3.49, 8.811, 18.938], ["Si", 7.333, 7.053, 19.507], ["W", 1.201, 1.746, 23.699], ["Si", 1.214, 1.503, 26.197], ["W", 8.723, 4.856, 18.485], ["Si", 5.195, 3.798, 16.641], ["W", 2.934, 3.254, 25.688], ["W", 4.364, 4.904, 21.843], ["W", 4.568, 3.025, 19.123], ["W", 7.208, 4.105, 23.113], ["W", 5.961, 1.445, 16.845], ["W", 5.523, 2.26, 21.493], ["W", 3.637, 0.154, 20.413], ["Si", 8.704, 6.21, 23.584], ["W", 5.708, 5.881, 17.829], ["W", 7.625, 1.754, 25.307], ["Si", 10.093, 6.447, 16.733], ["Si", 4.309, 5.257, 26.301], ["Si", 7.5, 1.589, 22.821], ["W", 2.92, 5.922, 24.337], ["W", 1.45, 2.376, 18.735], ["Si", 10.691, 8.439, 23.79], ["Si", 7.058, 6.885, 26.002], ["W", 1.603, 4.239, 22.879], ["W", 9.207, 4.46, 25.452], ["W", 2.309, 4.659, 20.056], ["W", 4.308, 6.686, 19.953], ["Si", 3.51, 7.588, 26.189], ["W", 8.298, 0.371, 17.201], ["W", 8.747, 2.977, 20.972]]}, "run_times": ["r²SCAN relaxation of a bulk crystal, in our DFT code (1 atoms): 5 s on 8 vCPUs (AMD EPYC).", "r²SCAN relaxation of the bulk crystals on their common plane lattice, in our DFT code (1 atoms): 6 s on 16 vCPUs (AMD EPYC).", "melting and quenching of the film with the learned potentials PET-MAD-XS and PET-MAD (196 atoms): 1,936 s on 16 vCPUs (AMD EPYC).", "r²SCAN relaxation of the stack, in our DFT code, 3 runs (196 atoms): 51 to 53 s each on one H200.", "r²SCAN single point, in our DFT code, 29 runs (42 to 196 atoms): 23 to 134 s each on one H200.", "search for the weakest rigid cut with the learned potentials PET-MAD-XS and PET-MAD, 3 runs (196 atoms): 141 to 283 s each on 16 vCPUs (AMD EPYC).", "r²SCAN relaxation of one of the parted halves, in our DFT code, 6 runs (42 to 154 atoms): 8 to 36 s each on one H200.", "PBEsol relaxation of a bulk crystal, in our DFT code (1 atoms): 5 s on 8 vCPUs (AMD EPYC).", "PBEsol single point, in our DFT code, 7 runs (70 to 196 atoms): 17 to 55 s each on one H200.", "RPBE relaxation of a bulk crystal, in our DFT code (1 atoms): 5 s on 8 vCPUs (AMD EPYC).", "RPBE single point, in our DFT code, 7 runs (70 to 196 atoms): 17 to 89 s each on one H200.", "r²SCAN transmission in our DFT code, 3 runs (336 atoms): 143 to 156 s each on one H200.", "PBEsol transmission in our DFT code (336 atoms): 126 s on one H200.", "LAK transmission in our DFT code (336 atoms): 211 s on one H200."]}